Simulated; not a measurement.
{"formula": "KNaEuTaO5", "space_group": "P4/nmm", "property": "infrared spectrum", "method": {"name": "r²SCAN, from the harmonic vibrations at Γ and the Born charges, with those charges from Berry phases, and with the electronic permittivity in HSE06", "program": "dft", "known_error": "In our tests of r²SCAN on 200 measured infrared and Raman lines of 41 crystals, half of the frequencies were within 1.6% and nine in ten within 7%, soft ones worst, but no intensity was compared with a measurement; none of those tests was on a magnet."}, "notes": ["In our tests HSE06's electronic permittivity was 5% below the measured one in MnO, but 20 and 51% above it in two compounds of Eu.", "By symmetry, the optical modes are 5A1g + 3B1g + 2B2g + 8Eg, seen in Raman spectra alone; 6A2u + 7Eu, seen in infrared spectra alone; and A1u + A2g + 2B1u + B2u, seen in neither.", "Only a few kinds of bond are examined in naming a mode's motion, so it may also stretch others.", "The lines are at their harmonic, transverse frequencies. Stability away from Γ wasn't calculated. Intensities are areas, averaged over directions and for a mole of the formula as it's written. A relative one has the largest as 100, and is null where symmetry forbids the line. Brackets give the direction of the field that is absorbed. Only the main shares of the kinetic energy are given.", "The values leave out spin–orbit coupling.", "The remaining notes are on the crystal's structure and ground state.", "r²SCAN puts Eu's filled 4f levels too high, which narrows the gap of a compound of divalent Eu or closes it, and its volume can be 5% too small. It also binds trivalent Eu too weakly, by about 0.6 eV for each Eu atom beyond its usual error, in our test against measurement.", "Beside the open 4f shell of trivalent Ce, Eu or Yb, the gap in r²SCAN usually opens at the 4f levels, and was 4 to 8 times too narrow in our tests on five oxides.", "r²SCAN can choose the wrong magnetic order, or give one to a crystal that really has none."], "caution": "The crystal's structure or ground state is in some doubt; see the notes after the results.", "structure": {"origin_choice": 2, "cell": {"a": 5.683, "c": 8.214}, "sites": [["K", "2a", 0.75, 0.25, 0], ["Na", "2c", 0.25, 0.25, 0.242], ["Eu", "2b", 0.75, 0.25, 0.5], ["Ta", "2c", 0.25, 0.25, 0.7404], ["O", "2c", 0.25, 0.25, 0.9649], ["O", "8j", 0.0185, 0.0185, 0.6693]], "relaxed_in": "r²SCAN", "starting_structure": "a measured one from the Crystallography Open Database"}, "values": {"infrared_active_lines": 13, "strongest_line_cm-1": 331, "its_intensity_km_per_mol": 1902, "total_intensity_km_per_mol": 5436, "highest_polar_longitudinal_frequency_cm-1": 849, "lines": [{"frequency_cm-1": 70, "symmetry": "B1g", "relative_intensity": null, "raman_active": true, "kinetic_energy": "K 93%"}, {"frequency_cm-1": 81, "symmetry": "A2u (∥ c)", "relative_intensity": 6, "raman_active": false, "kinetic_energy": "K 89%"}, {"frequency_cm-1": 83, "symmetry": "Eg", "relative_intensity": null, "raman_active": true, "kinetic_energy": "Ta 65%", "motion": "shifts TaO₅ groups"}, {"frequency_cm-1": 105, "symmetry": "Eu (⊥ c)", "relative_intensity": 0, "raman_active": false, "kinetic_energy": "K 72%, Eu 21%"}, {"frequency_cm-1": 122, "symmetry": "B1g", "relative_intensity": null, "raman_active": true, "kinetic_energy": "Eu 93%"}, {"frequency_cm-1": 127, "symmetry": "Eg", "relative_intensity": null, "raman_active": true, "kinetic_energy": "K 77%"}, {"frequency_cm-1": 141, "symmetry": "Eg", "relative_intensity": null, "raman_active": true, "kinetic_energy": "Eu 79%"}, {"frequency_cm-1": 145, "symmetry": "A1g", "relative_intensity": null, "raman_active": true, "kinetic_energy": "Ta 84%", "motion": "shifts TaO₅ groups"}, {"frequency_cm-1": 147, "symmetry": "A2g", "relative_intensity": null, "raman_active": false, "kinetic_energy": "O 100%", "motion": "turns TaO₅ groups"}, {"frequency_cm-1": 148, "symmetry": "Eu (⊥ c)", "relative_intensity": 23, "raman_active": false, "kinetic_energy": "Eu 30%, O 28%, Ta 23%"}, {"frequency_cm-1": 171, "symmetry": "Eu (⊥ c)", "relative_intensity": 4, "raman_active": false, "kinetic_energy": "O 68%, Eu 15%", "motion": "turns TaO₅ groups"}, {"frequency_cm-1": 172, "symmetry": "B1u", "relative_intensity": null, "raman_active": false, "kinetic_energy": "O 100%", "motion": "bends TaO₅ groups"}, {"frequency_cm-1": 177, "symmetry": "A2u (∥ c)", "relative_intensity": 2, "raman_active": false, "kinetic_energy": "Eu 61%, Ta 33%"}, {"frequency_cm-1": 200, "symmetry": "Eg", "relative_intensity": null, "raman_active": true, "kinetic_energy": "O 75%", "motion": "turns TaO₅ groups"}, {"frequency_cm-1": 201, "symmetry": "A1u", "relative_intensity": null, "raman_active": false, "kinetic_energy": "O 100%", "motion": "turns TaO₅ groups"}, {"frequency_cm-1": 232, "symmetry": "A1g", "relative_intensity": null, "raman_active": true, "kinetic_energy": "Na 92%"}, {"frequency_cm-1": 239, "symmetry": "A2u (∥ c)", "relative_intensity": 3, "raman_active": false, "kinetic_energy": "Na 94%"}, {"frequency_cm-1": 255, "symmetry": "Eu (⊥ c)", "relative_intensity": 2, "raman_active": false, "kinetic_energy": "Na 83%"}, {"frequency_cm-1": 273, "symmetry": "Eg", "relative_intensity": null, "raman_active": true, "kinetic_energy": "Na 66%, O 26%"}, {"frequency_cm-1": 276, "symmetry": "B2g", "relative_intensity": null, "raman_active": true, "kinetic_energy": "O 100%", "motion": "bends TaO₅ groups"}, {"frequency_cm-1": 280, "symmetry": "Eu (⊥ c)", "relative_intensity": 19, "raman_active": false, "kinetic_energy": "O 96%", "motion": "bends TaO₅ groups"}, {"frequency_cm-1": 331, "symmetry": "Eu (⊥ c)", "relative_intensity": 100, "raman_active": false, "kinetic_energy": "O 83%, Ta 15%", "motion": "bends TaO₅ groups"}, {"frequency_cm-1": 347, "symmetry": "Eg", "relative_intensity": null, "raman_active": true, "kinetic_energy": "O 80%, Ta 15%", "motion": "bends TaO₅ groups"}, {"frequency_cm-1": 357, "symmetry": "Eg", "relative_intensity": null, "raman_active": true, "kinetic_energy": "O 96%", "motion": "bends TaO₅ groups"}, {"frequency_cm-1": 380, "symmetry": "A2u (∥ c)", "relative_intensity": 19, "raman_active": false, "kinetic_energy": "O 81%", "motion": "bends TaO₅ groups"}, {"frequency_cm-1": 434, "symmetry": "A1g", "relative_intensity": null, "raman_active": true, "kinetic_energy": "O 95%", "motion": "bends TaO₅ groups"}, {"frequency_cm-1": 475, "symmetry": "B1g", "relative_intensity": null, "raman_active": true, "kinetic_energy": "O 100%", "motion": "bends TaO₅ groups"}, {"frequency_cm-1": 535, "symmetry": "B2u", "relative_intensity": null, "raman_active": false, "kinetic_energy": "O 100%", "motion": "bends TaO₅ groups"}, {"frequency_cm-1": 546, "symmetry": "B1u", "relative_intensity": null, "raman_active": false, "kinetic_energy": "O 100%", "motion": "stretches Ta–O antisymmetrically"}, {"frequency_cm-1": 561, "symmetry": "B2g", "relative_intensity": null, "raman_active": true, "kinetic_energy": "O 100%", "motion": "stretches Ta–O antisymmetrically"}, {"frequency_cm-1": 592, "symmetry": "Eu (⊥ c)", "relative_intensity": 67, "raman_active": false, "kinetic_energy": "O 94%", "motion": "stretches Ta–O antisymmetrically"}, {"frequency_cm-1": 601, "symmetry": "Eg", "relative_intensity": null, "raman_active": true, "kinetic_energy": "O 93%", "motion": "stretches Ta–O antisymmetrically"}, {"frequency_cm-1": 727, "symmetry": "A2u (∥ c)", "relative_intensity": 30, "raman_active": false, "kinetic_energy": "O 93%", "motion": "stretches Ta–O"}, {"frequency_cm-1": 742, "symmetry": "A1g", "relative_intensity": null, "raman_active": true, "kinetic_energy": "O 92%", "motion": "stretches Ta–O"}, {"frequency_cm-1": 816, "symmetry": "A1g", "relative_intensity": null, "raman_active": true, "kinetic_energy": "O 97%", "motion": "stretches Ta–O"}, {"frequency_cm-1": 817, "symmetry": "A2u (∥ c)", "relative_intensity": 12, "raman_active": false, "kinetic_energy": "O 97%", "motion": "stretches Ta–O"}]}, "ground_state": {"method": "r²SCAN", "program": "dft", "energy_above_hull_meV_per_atom": 0, "magnetic_order": "antiferromagnetic"}, "notes_on_the_results": {"notes": ["The Born charges, as means over directions and each element's atoms, are 1.25 for K, 1.16 for Na, 3.36 for Eu, 4.52 for Ta and −2.06 for O. A line's dipole needn't follow from the mean Born charges, since their principal values run from 2.60 to 3.74 for Eu, from 3.46 to 5.06 for Ta and from −3.27 to −1.06 for O.", "The remaining notes are on the crystal's structure and ground state.", "Its Eu has a moment of about 6 μB, which marks it as trivalent, or nearly so. The real trivalent ion has no moment in its ground state, since its orbital moment, which is left out here, cancels its spin. r²SCAN also puts its one empty majority-spin 4f level at or just above the Fermi level, which closes any real gap or makes it far too narrow."]}, "run_times": {"this_property": ["r²SCAN finite-difference Γ-point phonons with their ground state (18 atoms, 96 k-points, spin-polarised): 6.6 min on 16 vCPUs (AMD EPYC).", "r²SCAN single point with Berry-phase polarisation, 18 runs (18 atoms, 245 k-points, spin-polarised): 18 to 69 s each on 16 vCPUs (AMD EPYC), summing to 12 min.", "HSE06 single point (18 atoms, 36 k-points, spin-polarised): 49 s on 16 vCPUs (AMD EPYC).", "HSE06 DFPT permittivity and Born charges with their ground state (18 atoms, 36 k-points, further k-points of its own for the field's response, spin-polarised): 4.1 min on 32 vCPUs (AMD EPYC).", "Together these used 7.5 vCPU-hours."]}}